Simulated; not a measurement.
{"formula": "Sr4RhO6", "space_group": "R-3c", "property": "lattice thermal conductivity", "of": {"temperature_K": 300}, "method": {"name": "the phonons' Boltzmann equation with three-phonon, four-phonon and isotope scattering but none by spins, and wave-like tunnelling between branches, on forces from r²SCAN", "program": "The DFT code, phono3py 4.13 and FourPhonon 1.3, with our own scripts for the force constants", "known_error": "Our test against measurement left out runs that failed such a check."}, "notes": ["The crystal is taken as perfectly ordered, and any mixing of its elements on one kind of site, as in a solid solution, would usually lower the conductivity, and greatly if their masses differ widely.", "An element's sites are numbered in the order in which the structure lists them.", "Wavevectors q are in the reciprocal axes of the conventional cell.", "The remaining notes are on the crystal's structure and ground state.", "r²SCAN can choose the wrong magnetic order, or give one to a crystal that really has none."], "caution": "Some of these results are doubtful; see the notes after them.", "structure": {"cell": {"a": 9.725, "c": 11.852}, "sites": [["Sr", "6a", 0, 0, 0.25], ["Sr", "18e", 0.3677, 0, 0.25], ["Rh", "6b", 0, 0, 0], ["O", "36f", 0.0267, 0.1842, 0.4009]], "relaxed_in": "r²SCAN", "starting_structure": "a calculated one from the Materials Project"}, "values": {"conductivity_W_per_m_K": null}, "ground_state": {"method": "r²SCAN", "program": "dft", "energy_above_hull_meV_per_atom": 0, "magnetic_order": "ferromagnetic", "kind_of_order_is_decided_in_this_method": false}, "notes_on_the_results": {"notes": ["The conductivity isn't settled, since the fitted force constants miss the cubic forces by 36.3%, where the limit is 25%. That is a failure of the fit, which in a magnet or a metal can come of the electrons changing their state as the atoms move.", "The solution itself came to 3.57 W/(m K), as a mean over directions. That and the figures below may be far off, and count as no values. The force constants were fitted to the forces in 64 randomly displaced supercells, without the long-range forces of Born charges, for which the crystal's gap in r²SCAN is too narrow.", "By direction, the solution came to 3.18 W/(m K) in the plane of a and b, and 4.37 along c.", "The forces are those of the ferromagnetic state that was calculated, at 0 K. Its spins then have less symmetry than the crystal, so the fit averages the force constants over their domains, and misses the harmonic forces by 7.6%. Heat that the spins carry is left out, and so is their scattering of phonons. That scattering would lower the lattice's part, above all where the spins are disordered. In our test at 300 K, MnF₂, MnO and MnTe, and NiO and Fe₂O₃ with a U, came out at 0.7 to 1.4 times their measured conductivities, but Cr₂O₃ at 3.4 times.", "The heat capacity is 2.40 MJ/(m³ K). In displacements as large as classical thermal motion's, the cubic forces are 16% of the harmonic ones. The strongest bonds set that figure, which says little of a loosely held atom. Over all the modes, most of which carry little heat, the phonons' widths are on average 2.4% of their frequencies. Four-phonon collisions make 3% of the scattering of those that carry the heat.", "Half of the heat is carried by phonons below 69 cm⁻¹, and nine tenths below 185, in a spectrum that reaches 555. Half is carried by free paths of over 15 nm, in modes that hold 1.3% of the heat capacity. Half is carried by phonons that are faster than 2.7 km/s, and half by those that live longer than 5.4 ps. These medians follow whichever modes still carry the heat, so more scattering can raise them.", "By frequency, in steps of 50 cm⁻¹ from zero, the shares of the heat are 31, 41, 13, 5, 3, 1 and 1%, with 5% above 350. By branch, counted from the lowest at each wavevector, the first 6 carry 18, 20, 24, 5, 6 and 1%, and the other 60 together 27%.", "These are the 8 modes with the largest shares of the heat on this mesh of 375 wavevectors, each with its number of equivalent wavevectors, its frequency, speed and lifetime, and their joint share: branch 3 at q = (1/5, 0, 0), ×6, 40 cm⁻¹, 4.9 km/s, 17 ps, 5.4%; branch 3 at q = (0, 0, 1/5), ×2, 34 cm⁻¹, 5.9 km/s, 34 ps, 3.6%; branch 3 at q = (0, 1/5, 1/5), ×6, 52 cm⁻¹, 5.1 km/s, 10 ps, 2.8%; branch 3 at q = (1/5, 0, 1/5), ×6, 50 cm⁻¹, 5.2 km/s, 9.8 ps, 2.7%; branch 1 at q = (1/5, 0, 0), ×6, 20 cm⁻¹, 2.7 km/s, 28 ps, 2.6%; branch 2 at q = (1/5, 0, 0), ×6, 24 cm⁻¹, 3.1 km/s, 19 ps, 2.4%; branch 2 at q = (1/5, 0, 1/5), ×6, 31 cm⁻¹, 3.1 km/s, 21 ps, 2.1%; branch 2 at q = (0, 1/5, 1/5), ×6, 31 cm⁻¹, 3.1 km/s, 20 ps, 2.0%. The modes nearest Γ also stand for the longer waves that the mesh misses, so their shares, and those of the lowest frequencies, depend on the mesh.", "It would be 3% higher without four-phonon scattering, the same with one isotope of each element, and the same by relaxation times, which treat every collision as resisting the flow. Tunnelling between modes gives 13% of it, or 0.47 W/(m K), which is left out of the shares of the heat above. Our own correction for the longest sound waves, which phono3py's mesh samples poorly, gives 10% of the conductivity. In grains of 100 nm, whose walls scatter every phonon, it is 2.90 W/(m K), or 81% as much. Of the heat in those grains, tunnelling aside, half is carried below 77 cm⁻¹ and nine tenths below 216, and the lowest three branches carry 54%. With the bulk crystal's tunnelling, the conductivity within such a grain is 2.59 W/(m K) along a, 2.59 along b and 3.51 along c. Tunnelling isn't calculated again for the mean values without four-phonon scattering, with one isotope of each element and in grains, but is held at 0.47 W/(m K).", "By the fitted force constants, the lowest optical mode at Γ is 75 cm⁻¹, with 88% of its kinetic energy on Sr (52% on Sr1 and 36% on Sr2) and 12% on O; and the lowest mode of the waves that double the cell, at q = (1/2, 0, 1/2), is 63 cm⁻¹, moving the atoms mostly perpendicular to c, with 76% of its kinetic energy on Sr (50% on Sr2 and 26% on Sr1), 13% on O and 11% on Rh.", "A separate calculation of its harmonic spectrum, by frozen waves, found no imaginary mode at its own wavevectors.", "The remaining notes are on the crystal's structure and ground state.", "The magnetic order is undecided, since the lowest states are too close to rank with confidence.", "A distortion to a lower symmetry strains the crystal by up to 0.8% and shifts atoms by up to 0.04 Å, which is averaged out in the structure that is given.", "Without a U, the gap in r²SCAN of a compound with moments on an open d shell can be several times too narrow.", "The ground state leaves out spin–orbit coupling, which is strong on Rh, and can change or remove the moments, and with them the order and any gap."]}, "run_times": {"this_property": ["Drawing of randomly displaced supercells: 2 s on 4 vCPUs (Intel Xeon).", "r²SCAN single point, 68 runs (spin-polarised): from 99 s (66 atoms, 18 k-points) to 13 min (110 atoms, 12 k-points) on 16 vCPUs, summing to 4.9 h.", "phono3py and FourPhonon, phonon Boltzmann transport with three-phonon scattering and randomly sampled four-phonon processes, after a fit of force constants to given forces (22 atoms, 375 three-phonon q-points): 5.5 min on 16 vCPUs (AMD EPYC).", "Together these used 79 vCPU-hours."]}}